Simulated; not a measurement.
{"formula": "Ag3BiSe4", "space_group": "C2/m", "property": "vacancy", "of": {"defect": "Bi vacancy", "ends_as": "Ag on Bi's site beside a vacancy of Ag", "charge": 0}, "method": {"name": "r²SCAN supercell, relaxed in a fixed cell", "program": "dft", "known_error": "In 25 pure metals the vacancy's energy was 0.3 eV from the measured one on average and up to 1.1 eV off; no alloy or metallic compound was checked, and of magnetic compounds only two oxides, whose O vacancies were 0.3 and 0.9 eV too high."}, "notes": ["It is in a supercell of 48 atoms that repeats every 10.8 Å.", "In the compound the chemical potential of Bi is at most its element's, and wherever it is lower, the vacancy costs less by as much.", "The values leave out spin–orbit coupling."], "caution": "Some of these results are doubtful; see the notes after them.", "structure": {"cell": {"a": 11.032, "b": 8.069, "c": 4.183, "beta": 90.65}, "sites": [["Ag", "2a", 0, 0, 0], ["Ag", "4f", 0.25, 0.25, 0.5], ["Bi", "2b", 0, 0.5, 0], ["Se", "4h", 0, 0.2435, 0.5], ["Se", "4i", 0.24, 0, 0.8864]], "relaxed_in": "r²SCAN", "starting_structure": "a calculated one from the Alexandria database"}, "values": {"formation_energy_with_its_atom_put_in_its_element_eV": 1.83, "the_same_with_no_atom_moved_eV": 2.52, "element_as": "rhombohedral Bi (space group R-3m)", "change_of_net_moment_muB": 0.0}, "ground_state": {"method": "r²SCAN", "program": "dft", "energy_above_hull_meV_per_atom": 28, "magnetic_order": "none"}, "notes_on_the_results": {"notes": ["The energy with no atom moved is rough, since it adds the gain by relaxing as found on the relaxation's coarser k-points.", "Relaxing moves the nearest atoms: 6 Se by between 0.30 Å inwards and 0.24 Å outwards. One Ag atom moves into the empty site and leaves its own, so the defect is an antisite beside a vacancy of Ag. The distances that shorten by 0.4 Å or more, to under 3.6 Å, are 2 Ag–Se from 4.97 to 2.66 Å, 1 Ag–Se from 6.45 to 2.69 Å and 1 Ag–Se from 6.45 to 3.19 Å.", "One Se lies 6.2 Å away, about as far as the supercell reaches, yet its bond to one Bi, which is 4.2 Å from the defect, goes from 2.94 to 3.17 Å. So the distortion may be that of the defect and its copies together, and a lone one's may differ. Those distances are from the nearer of the moved atom's old and new sites. A learned potential (PET-OMat) gave DFT its first guess. It also pushed the atoms around this vacancy to look for other minima, and the lowest that it reached in that way led DFT to a higher form. The potential also relaxed nearby atoms of other elements into the empty site. Only its lowest result was a further starting structure for DFT, with one Ag moved in from 4.0 Å away. That led to the lowest form. No run began with a new bond between the anions around the site that the Ag left, which might lower the form with the moved Ag. A form with the site still empty could persist behind a barrier, which wasn't calculated. Such a search can miss a still lower form. Also relaxed: the same site from its first guess, 0.28 eV higher (its largest move is Se's 0.25 Å); the same site from a pushed guess, 0.56 eV higher (its largest move is Se's 1.13 Å and its shortest new contact is Se–Se at 2.36 Å). Part of that comparison is only on the relaxation's coarser k-points."]}, "run_times": {"this_property": ["The learned potential PET-OMat, relaxations of a supercell with a vacancy (47 atoms, 1 defect position): 26 s on 16 vCPUs (AMD EPYC).", "r²SCAN relaxation in a fixed cell, 2 runs (47 atoms, 18 k-points): 33 s (5 steps) and 2.6 min (8 steps) on 16 vCPUs.", "r²SCAN single point, 6 runs (47 atoms): from 42 s (18 k-points) to 6.0 min (144 k-points) on 16 vCPUs (Intel Xeon), summing to 14 min.", "r²SCAN single point, 2 runs (8 atoms): 10 s (108 k-points) and 1.9 min (864 k-points) on 4 vCPUs.", "r²SCAN relaxation in a fixed cell, 2 runs (18 k-points, 5 steps): 1.9 min (48 atoms) and 5.4 min (47 atoms) on 16 vCPUs (Intel Xeon).", "r²SCAN single point, 4 runs: from 3.4 min (47 atoms, 18 k-points, spin-polarised) to 7.8 min (48 atoms, 144 k-points) on 16 vCPUs (Intel Xeon), summing to 23 min.", "Together these used 13 vCPU-hours.", "Its runs, timed or not, include those on the perfect crystal, but not any shared ones behind its element's energy.", "Besides those, the learned potential PET-OMat, relaxations with an atom of another element moved into the empty site: 6 min on 16 vCPUs (AMD EPYC), for 64 vacancies at once."]}}